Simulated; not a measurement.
{"formula": "ZnGeN2", "space_group": "Pna2_1", "property": "effective masses", "method": {"name": "r²SCAN without spin–orbit coupling or phonons, as the bare bands' conductivity masses, averaged over each edge's carriers at 300 K", "program": "The DFT code and BoltzTraP2 26.3.1", "known_error": "In our tests against HSE06 with spin–orbit coupling, r²SCAN's mean masses were 8% off for the electrons of 12 semiconductors and 13% off for the holes of nine, which were mostly too light."}, "notes": ["A carrier's mass is the harmonic mean over directions.", "The distance to the next band is the least at one k-point, among the states within 0.1 eV of the edge.", "The remaining notes are on the crystal's structure and ground state.", "The gap in r²SCAN is typically 20 to 30% too narrow, by our tests."], "values": {"electron_mass_mₑ": 0.21, "electron_masses_by_direction_mₑ": {"along c": 0.19, "along a": 0.21, "along b": 0.22}, "electron_density_of_states_mass_mₑ": 0.2, "effective_density_of_conduction_states_at_300_K_per_cm3": 2.3e+18, "conduction_bottom_at": "Γ", "distance_to_the_next_conduction_band_eV": 2.43, "hole_mass_mₑ": 1.3, "hole_masses_by_direction_mₑ": {"along a": 0.77, "along b": 1.9, "along c": 2.4}, "hole_density_of_states_mass_mₑ": 1.7, "effective_density_of_valence_states_at_300_K_per_cm3": 5.6e+19, "valence_top_at": "Γ", "distance_to_the_next_valence_band_eV": 0.0}, "structure": {"cell": {"a": 5.447, "b": 6.425, "c": 5.187}, "sites": [["Zn", "4a", 0.0837, 0.1245, 0], ["Ge", "4a", 0.0766, 0.6254, 0.0009], ["N", "4a", 0.0661, 0.61, 0.3596], ["N", "4a", 0.0979, 0.1403, 0.393]], "relaxed_in": "r²SCAN", "starting_structure": "a measured one from the Crystallography Open Database"}, "ground_state": {"method": "r²SCAN", "program": "dft", "energy_above_hull_meV_per_atom": 0, "magnetic_order": "none"}, "run_times": {"this_property": ["r²SCAN single point with band energies (16 atoms, 54 k-points, bands at 63 k-points): 24 s on 4 vCPUs (AMD EPYC).", "r²SCAN single point with band energies, 5 runs (16 atoms, 54 k-points): from 14 s (bands at 176 k-points) to 55 s (bands at 320 k-points) on 16 vCPUs, summing to 2.6 min.", "BoltzTraP2, band interpolation and Boltzmann transport (16 atoms, 5 bands, 487 irreducible k-points): 21 s on 4 vCPUs (AMD EPYC).", "Together these used 44 vCPU-minutes."]}}